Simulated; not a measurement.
{"formula": "NaSrNpBr6", "space_group": "P-31c", "property": "band gap", "method": {"name": "HSE06, without phonons or spin–orbit coupling", "program": "dft", "known_error": "We have no test on such magnets, and in our tests on four magnetic dioxides of actinides HSE06 missed the measured gap by 0.3 eV on average."}, "notes": ["The least direct gap is taken within one spin.", "Spin–orbit coupling, which is left out, splits a partly filled f shell, and may change this gap markedly.", "The remaining notes are on the crystal's structure and ground state.", "A partly filled 5f shell has several states in r²SCAN, and a calculation can end in one that is up to 0.1 eV per atom above the lowest, with another gap and another ranking of the magnetic orders.", "The ground state's moments on neptunium are the spins alone, without the orbital moments that spin–orbit coupling brings. The real moments on neptunium, and their order, may be quite different, or they may vanish.", "r²SCAN puts the filled 5f levels of neptunium too high and the empty ones too low, so the real gap may be much wider than r²SCAN's, as it was by 1.5 to 2 eV in our tests of three dioxides.", "r²SCAN+rVV10 can choose the wrong magnetic order, or give one to a crystal that really has none."], "caution": "The crystal's structure or ground state is in some doubt; see the notes after the results.", "values": {"band_gap_eV": 3.75, "gap_type": "indirect", "valence_top_at": "Γ", "conduction_bottom_at": "M", "least_direct_gap_eV": 3.79, "least_direct_gap_at": "Γ", "band_gap_with_spin_orbit_eV": null}, "structure": {"cell": {"a": 7.354, "c": 13.174}, "sites": [["Na", "2c", "1/3", "2/3", 0.25], ["Sr", "2b", 0, 0, 0], ["Np", "2d", "2/3", "1/3", 0.25], ["Br", "12i", 0.0019, 0.348, 0.6261]], "relaxed_in": "r²SCAN+rVV10", "starting_structure": "a calculated one from the Alexandria database"}, "ground_state": {"method": "r²SCAN+rVV10", "program": "dft", "energy_above_hull_meV_per_atom": 58, "band_gap_eV": 1.9, "band_gap_with_spin_orbit_eV": 1.76, "magnetic_order": "ferromagnetic", "kind_of_order_is_decided_in_this_method": false}, "notes_on_the_results": {"notes": ["Both edges belong to the majority spin.", "HSE06 with spin–orbit coupling isn't set up here for magnets. The change that the coupling makes in r²SCAN+rVV10 would leave a gap of 3.61 eV, but what it does to this partly filled shell there needn't hold in HSE06.", "The remaining notes are on the crystal's structure and ground state.", "The magnetic order is undecided, since the lowest states are too close to rank with confidence.", "A distortion to a lower symmetry strains the crystal by up to 0.8% and shifts atoms by up to 0.03 Å, which is averaged out in the structure that is given."]}, "run_times": {"this_property": ["HSE06 single point with band energies, 2 runs (18 atoms, 18 k-points, bands at 4 k-points, spin-polarised): 4.2 to 10 min each on 32 vCPUs.", "PBEsol+U single point, 3 runs (18 atoms, 4 k-points, spin-polarised): 20 s to 2.6 min each on 4 vCPUs (Intel Xeon), summing to 3.6 min.", "PBEsol+U search for the lowest filling of the orbitals (18 atoms, 4 k-points, spin-polarised, light settings): 4.9 min on 4 vCPUs (Intel Xeon).", "Together these used 8.2 vCPU-hours."]}}